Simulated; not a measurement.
{"formula": "In2CrF5", "space_group": "C2/m", "property": "electric field gradients and quadrupole couplings", "method": {"name": "r²SCAN+U+rVV10 (U = 1 eV on Cr)", "program": "dft", "known_error": "In our tests on 74 crystals, none a known magnet or with a U, 83 quadrupole couplings lay typically 10% from the measured ones, but small ones can be far off, and in four salts with nearly degenerate d orbitals Fe's Mössbauer splittings were mostly 1.6 to 3 times too large."}, "notes": ["The gradients are for atoms at rest. Vzz is the tensor's principal value of largest size. A coupling is the size of eQVzz/h, for the isotope's tabulated quadrupole moment Q (Stone, IAEA, INDC(NDS)-0833, 2021). A site's number counts its element's sites in the structure's order.", "Spin–orbit coupling is left out, which can move the gradients at and beside In. In our tests it moved some heavy elements' by next to nothing, and Bi's in Bi₂Se₃ by over half.", "The gradients are those of the magnetic state, whose order, uneven filling of the orbitals or slight distortion can give a site a gradient or an asymmetry that the structure's symmetry forbids. Where it makes a site's atoms differ, the largest is given. An NQR line leaves out the hyperfine field of that order, which would split it.", "The remaining notes are on the crystal's structure and ground state.", "In our tests on five chlorides and bromides, the gap in r²SCAN with a U was up to 1.5 eV too narrow. We have tested no fluoride, whose gap may be several eV too narrow.", "r²SCAN+U+rVV10 can choose the wrong magnetic order, or give one to a crystal that really has none."], "caution": "Some of these results are doubtful; see the notes after them.", "values": {"sites": {"In": {"Vzz_1e21_V_per_m2": 3.64, "asymmetry": 0.98, "isotope": "115In", "quadrupole_coupling_size_MHz": 67.9, "highest_NQR_line_MHz": 10.4}, "Cr": {"Vzz_1e21_V_per_m2": 3.57, "asymmetry": 0.29, "isotope": "53Cr", "quadrupole_coupling_size_MHz": 13.0, "highest_NQR_line_MHz": 6.57}, "F1": {"Vzz_1e21_V_per_m2": 13.6, "asymmetry": 0.02}, "F2": {"Vzz_1e21_V_per_m2": 7.02, "asymmetry": 0.52}}}, "structure": {"cell": {"a": 10.682, "b": 6.545, "c": 3.861, "beta": 100.71}, "sites": [["In", "4i", 0.3352, 0, 0.3159], ["Cr", "2a", 0, 0, 0], ["F", "2c", 0, 0, 0.5], ["F", "8j", 0.1317, 0.2001, 0.071]], "relaxed_in": "r²SCAN+U+rVV10 (U = 1 eV on Cr)", "starting_structure": "a calculated one from the Alexandria database"}, "ground_state": {"method": "r²SCAN+U+rVV10", "program": "dft", "energy_above_hull_meV_per_atom": 48, "magnetic_order": "antiferromagnetic"}, "notes_on_the_results": {"notes": ["By Löwdin's projections, In's p orbital along the axis of Vzz holds 0.22 electrons, and the two across it 0.26 each on average. These counts move charge from anions to cations, so they compare only between sites with like neighbours, and to about 0.03 electron. In our tests an imbalance of under 0.2 electron followed the gradient poorly.", "Where the asymmetry is near 1, Vzz's sign and axis say little.", "The remaining notes are on the crystal's structure and ground state.", "Another structure of this formula, one built by analogy with a form of In₂VF₅, in space group P-1, lies 34 meV per atom below the crystal."]}, "run_times": {"this_property": ["r²SCAN+U+rVV10 single point with electric field gradients (16 atoms, 180 k-points, spin-polarised): 30 s on 16 vCPUs (AMD EPYC).", "r²SCAN+U+rVV10 single point (16 atoms, 180 k-points, spin-polarised): 38 s on 16 vCPUs (AMD EPYC).", "Together these used 18 vCPU-minutes."]}}